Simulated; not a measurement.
{"step": "CH2OH* → CHOH* + H*", "face": "tetragonal MoSi₂(112)", "about": "Part of a network of reactions for the thermal atomic layer deposition of MoSi2 on itself. The slab was cut from the crystal at rev-vdW-DF2's lattice (a = 3.215, c = 7.867 Å), and is 8.3 Å thick, with its lowest 57% of atoms held and Si outermost. In rev-vdW-DF2 it had the lowest surface energy of 19 endings of 9 low-index faces that aren't polar, each in its smallest cell, at chemical potentials midway between those of the film's equilibria with its two neighbouring solids. In rev-vdW-DF2's tests of this slab with Cl, CO and an adatom, a finer k-mesh than the energies' moved an energy of adsorption by up to 0.02 eV (1.8%), a wider cell (where the site was the same) by 0.03 eV (2.3%), and more held layers by 0.09 eV (7.4%), where the percentages are of those energies' mean size. Its outer atoms shift off their symmetric places, in patterns that lie within 0.02 eV a cell of one another. The film is taken to be this form of the crystal, though it may grow in another, or be amorphous.", "method": "Plane-wave PAW DFT in our DFT code. rev-vdW-DF2 made the structures and vibrations, from starts that learned potentials proposed, and r²SCAN+rVV10, optB88-vdW and RPBE are single points on those structures. optB88-vdW is close kin to rev-vdW-DF2, so their agreement shows little, and RPBE has no dispersion, so it binds large fragments too weakly. A star marks what is adsorbed. Each fragment is alone in its cell on a clean face, where a film that grows is crowded and rough. Energies are electronic, with no zero-point energy unless they say so. The slab is Mo24Si60, with its lowest 48 atoms held, in a cell of 1.24 nm² by 25 Å, with a dipole correction. Its k-mesh is 2×2 shifted for structures and 3×3 for energies, which are extrapolated from a Gaussian smearing of 0.2 eV. Each energy had a search for lower electronic states. rev-vdW-DF2's also tested for a magnet, and the other methods have spin only where it found one. Wavenumbers are with the slab held still, so by the reduced mass the stretch of a bond to one of its atoms is too low, by up to about half where that atom is much the lighter. Reactants and products are each at their lowest found, and apart, from runs that aren't among those timed here. Atoms count as bonded within 1.22 times the sum of their covalent radii plus 0.1 Å, and hollows of different stacking aren't told apart.", "search": "The learned potential PET-MAD began 18 scans and 40 guesses with the bonds half made, and refined the lowest, which it also tried at 24 other places. Another learned potential climbed from 32 copies of the lowest tops. DFT tried 3 of the lowest paths, and a lower one may exist. Moves between sites and conformers are taken to be faster than the step. One calculator jumped between all these structures, which is the likely cause of any warning on its trajectory's energy.", "known_errors": ["Against 15 barriers of small molecules on Ru, Rh, Ir and NiAl, derived from measurements (three are those of functionals that match molecular beams, one of them RPBE), the mean absolute error was 0.41 eV (46% of the mean size) in rev-vdW-DF2, 0.50 (55%) in r²SCAN+rVV10, 0.35 (39%) in optB88-vdW and 0.16 (18%) in RPBE. On average rev-vdW-DF2 put the 7 from the gas 0.56 eV (77%) too low, the 5 splittings on the surface 0.29 eV (31%) too low and the 3 recombinations 0.28 eV (22%) too high. In rev-vdW-DF2, 29 differences between them of over 0.2 eV (0.87 on average) were 58% off, and 86% had the right sign. So rev-vdW-DF2 missed our pass mark (0.2 eV and 25%, with differences under 50% off and 85% right in sign). RPBE met it. Trends between faces are barely tested. No measured case had a halogen, a precursor or a large ligand, or was on Mo or a silicide.", "A random 162 steps were searched again on PET-MAD alone, about three times as hard and from another seed. In rev-vdW-DF2 its top was over 0.1 eV lower (about 14% of a typical barrier) in 24, and that much higher in 11. Only 10 of the lower ones were converged saddles that lead to the products, and those were at most 0.5 eV lower.", "As a test of the program alone, VASP made r²SCAN+rVV10 single points on the same structures for 1099 steps of smaller fragments without spin. Its barriers differed from our DFT code's by a mean 0.004 eV (0.6% of their mean size), and by at most 0.03."], "outcome": "The top is a saddle that was converged on DFT's forces, with a negative curvature along its mode. DFT relaxations from its two sides gave the structures before and after it. Those could stop at 0.05 eV/Å, so either may be a shelf and no true minimum.", "top_above_the_reactants_eV": {"rev-vdW-DF2": 1.42, "r²SCAN+rVV10": 1.45, "optB88-vdW": 1.49, "RPBE": 1.63, "range": "0.21 eV, 14% of their mean size (0.07 eV without RPBE)"}, "reaction_energy_eV": {"rev-vdW-DF2": 0.19, "r²SCAN+rVV10": 0.16, "optB88-vdW": 0.21, "RPBE": 0.36, "range": "0.20 eV, 87% of their mean size (0.05 eV without RPBE)", "signs": "agree"}, "rates": {"about": "By transition-state theory, at kT/h over the highest in free energy of the top and the two sides, with no tunnelling, diffusion or count of equivalent paths. Where two fragments meet, a constant is per site, and is to be multiplied by both coverages. The adsorbate's atoms vibrate harmonically on a rigid slab, with imaginary modes and those under 50 cm⁻¹ raised to that, which understates the entropy of what is loosely bound.", "°C": [200, 300, 400], "forward": {"rev-vdW-DF2_zero_point_change_to_the_top_eV": -0.15, "rev-vdW-DF2_prefactor_over_the_top_at_300_°C_per_s": "2.2e+12", "log10_rate_constant_per_s": {"rev-vdW-DF2": [-1.2, 1.2, 2.9], "r²SCAN+rVV10": [-1.5, 0.9, 2.7], "optB88-vdW": [-2.0, 0.6, 2.4], "RPBE": [-3.4, -0.6, 1.4], "range": [2.2, 1.8, 1.5], "range_without_RPBE": [0.8, 0.6, 0.5]}}, "backward": {"rev-vdW-DF2_zero_point_change_to_the_top_eV": -0.05, "rev-vdW-DF2_prefactor_over_the_top_at_300_°C_per_s": "1.6e+13", "log10_rate_constant_per_s": {"rev-vdW-DF2": [0.5, 2.8, 4.4], "r²SCAN+rVV10": [-0.2, 2.2, 3.9], "optB88-vdW": [0.0, 2.3, 4.0], "RPBE": [0.1, 2.4, 4.1], "range": [0.7, 0.6, 0.5], "range_without_RPBE": [0.7, 0.6, 0.5]}}}, "in_rev-vdW-DF2": {"apart": {"CH2OH*": "C to 1 Si", "CHOH*": "C to 2 Si", "H*": "H to 1 Si"}, "along_the_path": {"before": {"eV_against_the_top_on_the_structures_mesh": -1.45, "parting_C1–H3_Å": 1.11, "bonded": "C to 1 Si"}, "top": {"eV_against_the_top_on_the_structures_mesh": 0.0, "parting_C1–H3_Å": 1.76, "bonded": "C to 1 Mo and 1 Si; H to 1 Mo and 1 Si"}, "after": {"eV_against_the_top_on_the_structures_mesh": -0.1, "parting_C1–H3_Å": 2.42, "bonded": "C to 1 Mo and 1 Si; H to 1 Mo and 1 Si"}}, "at_the_top": {"bonds_to_the_slab_Å": {"C1–Si(s)": [1.85], "C1–Mo(s)": [2.57], "H3–Mo(s)": [1.82], "H3–Si(s)": [1.88]}, "own_bonds_Å": {"C1–H2": 1.1, "C1–O4": 1.38, "O4–H5": 0.98}, "bader_charge_e": -0.96, "bader_charges_e": {"C1": -0.27, "H2": 0.07, "H3": -0.25, "O4": -1.05, "H5": 0.55}, "work_function_eV": {"clean": 4.58, "with_it": 4.57}, "d_band_centre_of_the_bonded_atoms_when_clean_eV": -0.28, "largest_move_of_a_slab_atom_Å": 0.72, "wavenumbers_cm-1": "696i 84 126 272 328 403 573 599 937 1085 1176 1344 1527 3009 3556", "structure_Å": "C1 0.00 0.00 1.26; H2 0.62 -0.78 1.71; H3 1.54 0.23 0.44; O4 -0.20 1.01 2.18; H5 -0.86 1.63 1.83; Mo(s) 0.70 0.74 -1.10; Si(s) -1.22 -0.59 0.00; Si(s) 3.15 -0.08 -0.49"}}, "doubts": ["Some of these results are doubtful; see the notes after them."], "notes_on_the_results": {"doubts": ["CHOH* moves distant atoms of the slab by up to 0.43 Å, so its energy may include a change of the face itself."]}, "run_times": ["a search for a fragment's poses with the learned potential PET-MAD (89 atoms): 220 s on 16 vCPUs (AMD EPYC).", "a search for a step's saddles with the learned potential PET-MAD (89 atoms): 1,427 s on 16 vCPUs (AMD EPYC).", "rev-vdW-DF2 search for a saddle and its ends in our DFT code, with the learned potential PET-MAD choosing the steps (89 atoms): 1,037 s on 16 vCPUs (AMD EPYC).", "rev-vdW-DF2 relaxation of a slab in our DFT code (84 atoms): 23 s on 16 vCPUs (AMD EPYC).", "rev-vdW-DF2 single point on a slab in our DFT code, with a search for lower electronic states, 3 runs (84 to 89 atoms): 16 to 341 s each on 16 vCPUs (AMD EPYC).", "r²SCAN+rVV10 single point on a slab in our DFT code, with a search for lower electronic states, 2 runs (84 to 89 atoms): 92 to 152 s each on 16 vCPUs (AMD EPYC).", "optB88-vdW single point on a slab in our DFT code, with a search for lower electronic states, 2 runs (84 to 89 atoms): 29 to 58 s each on 16 vCPUs (AMD EPYC).", "RPBE single point on a slab in our DFT code, with a search for lower electronic states, 2 runs (84 to 89 atoms): 41 s each on 16 vCPUs (AMD EPYC).", "searches for saddles and their ends with a learned potential, and not DFT (89 atoms): 24 s on one shared H100.", "rev-vdW-DF2 force constants of an adsorbate by finite differences in our DFT code (89 atoms): 691 s on 16 vCPUs (AMD EPYC)."]}